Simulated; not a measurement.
{"series": "Core levels after a step on bare monoclinic HfO₂(-111): a precursor of Si dissociates at its bond to NMe₂", "what_changes": "the rest of the precursor", "about": "These values are gathered from the members' own records, and the series may have further members that aren't given here. A pair of members is compared in the methods that have both. The methods disagree on it if two put it in opposite orders, each by more than any stated margin, and it's otherwise too close to tell if one is within that margin. Signs are counted likewise. A percentage is null where the mean size is within the margin. Agreement between methods doesn't show that they're right.", "quantities": [{"quantity": "Si 2p3/2 binding energy from the clean face's vacuum level, in eV", "methods_and_checks": ["Plane-wave PAW DFT in VASP 6.6.1, as the difference of total energies with and without a core hole, corrected on a surface for the hole's periodic images. Each functional takes the same structure, which r²SCAN+rVV10 in our DFT code relaxed, mostly from a learned potential's proposal. Each element's binding energies are tied to one measured line, so the functionals' agreement on their size shows little, and it's their changes between members that test them. The runs have a frozen core, and on our test molecules r²SCAN's 2p shifts of Al, Si, P and S were on average 6 to 7% larger than all-electron PySCF's, by up to 0.6 eV, and some metals' were off by as large a share or more. A small shift whose initial- and final-state parts nearly cancel can be off by a larger one. A member with unlike atoms of an element gives the sort that its note names. Unless the quantity names an element, that atom can be of another element from one member to the next, as the one that binds comes first. Outside metals each face has its own zero, its vacuum level, so a change of binding energy between faces includes that of their potentials, and spectra wouldn't show it as it stands. Members can differ in their site and coverage, and their own records have the known errors."], "members": [{"member": "SiH(NMe₂)₃", "note": "2p3/2 of Si in C4H13N2Si, bonded to H and 2 N, and to O of the surface; its sort is unchecked against measurements", "r²SCAN": 107.53, "HSE06": 107.61, "PBEsol": 107.4}, {"member": "SiMe₃(NMe₂)", "note": "2p3/2 of Si in C3H9Si, bonded to 3 C, and to O of the surface; its sort is unchecked against measurements", "r²SCAN": 106.07, "HSE06": 106.1, "PBEsol": 106.01}], "agreement": {"margin": 0.1, "all methods": {"on_each_member's_sign": {"agree": 2, "disagree": 0}, "on_each_pair's_order": {"agree": 1, "disagree": 0}}, "HSE06 against r²SCAN": {"on_each_member's_sign": {"agree": 2, "disagree": 0}, "on_each_pair's_order": {"agree": 1, "disagree": 0}, "mean_difference": 0.055, "mean_absolute_difference_as_percent_of_the_mean_size": 0.1, "mean_absolute_difference_in_changes_between_members_as_percent_of_their_mean_size": 3.4}, "PBEsol against r²SCAN": {"on_each_member's_sign": {"agree": 2, "disagree": 0}, "on_each_pair's_order": {"agree": 1, "disagree": 0}, "mean_difference": -0.095, "mean_absolute_difference_as_percent_of_the_mean_size": 0.1, "mean_absolute_difference_in_changes_between_members_as_percent_of_their_mean_size": 4.8}}}, {"quantity": "N 1s binding energy from the clean face's vacuum level, in eV", "methods_and_checks": ["Plane-wave PAW DFT in VASP 6.6.1, as the difference of total energies with and without a core hole, corrected on a surface for the hole's periodic images. Each functional takes the same structure, which r²SCAN+rVV10 in our DFT code relaxed, mostly from a learned potential's proposal. Each element's binding energies are tied to one measured line, so the functionals' agreement on their size shows little, and it's their changes between members that test them. The runs have a frozen core, and on our test molecules r²SCAN's 2p shifts of Al, Si, P and S were on average 6 to 7% larger than all-electron PySCF's, by up to 0.6 eV, and some metals' were off by as large a share or more. A small shift whose initial- and final-state parts nearly cancel can be off by a larger one. A member with unlike atoms of an element gives the sort that its note names. Unless the quantity names an element, that atom can be of another element from one member to the next, as the one that binds comes first. Outside metals each face has its own zero, its vacuum level, so a change of binding energy between faces includes that of their potentials, and spectra wouldn't show it as it stands. Members can differ in their site and coverage, and their own records have the known errors."], "members": [{"member": "SiH(NMe₂)₃", "note": "1s of N in C4H13N2Si, bonded to 2 C and Si, and to Hf of the surface; its sort is unchecked against measurements", "r²SCAN": 404.95, "HSE06": 405.05, "PBEsol": 405.05}, {"member": "SiMe₃(NMe₂)", "note": "1s of N in C2H6N, bonded to 2 C, and to 2 Hf of the surface; its sort is unchecked against measurements", "r²SCAN": 402.87, "HSE06": 402.93, "PBEsol": 403.07}], "agreement": {"margin": 0.1, "all methods": {"on_each_member's_sign": {"agree": 2, "disagree": 0}, "on_each_pair's_order": {"agree": 1, "disagree": 0}}, "HSE06 against r²SCAN": {"on_each_member's_sign": {"agree": 2, "disagree": 0}, "on_each_pair's_order": {"agree": 1, "disagree": 0}, "mean_difference": 0.08, "mean_absolute_difference_as_percent_of_the_mean_size": 0.0, "mean_absolute_difference_in_changes_between_members_as_percent_of_their_mean_size": 1.9}, "PBEsol against r²SCAN": {"on_each_member's_sign": {"agree": 2, "disagree": 0}, "on_each_pair's_order": {"agree": 1, "disagree": 0}, "mean_difference": 0.15, "mean_absolute_difference_as_percent_of_the_mean_size": 0.0, "mean_absolute_difference_in_changes_between_members_as_percent_of_their_mean_size": 4.8}}}, {"quantity": "C 1s binding energy from the clean face's vacuum level, in eV", "methods_and_checks": ["Plane-wave PAW DFT in VASP 6.6.1, as the difference of total energies with and without a core hole, corrected on a surface for the hole's periodic images. Each functional takes the same structure, which r²SCAN+rVV10 in our DFT code relaxed, mostly from a learned potential's proposal. Each element's binding energies are tied to one measured line, so the functionals' agreement on their size shows little, and it's their changes between members that test them. The runs have a frozen core, and on our test molecules r²SCAN's 2p shifts of Al, Si, P and S were on average 6 to 7% larger than all-electron PySCF's, by up to 0.6 eV, and some metals' were off by as large a share or more. A small shift whose initial- and final-state parts nearly cancel can be off by a larger one. A member with unlike atoms of an element gives the sort that its note names. Unless the quantity names an element, that atom can be of another element from one member to the next, as the one that binds comes first. Outside metals each face has its own zero, its vacuum level, so a change of binding energy between faces includes that of their potentials, and spectra wouldn't show it as it stands. Members can differ in their site and coverage, and their own records have the known errors."], "members": [{"member": "SiH(NMe₂)₃", "note": "1s of C in C4H13N2Si, bonded to 3 H and N; its sort is unchecked against measurements", "r²SCAN": 291.51, "HSE06": 291.56, "PBEsol": 291.43}, {"member": "SiMe₃(NMe₂)", "note": "1s of C in C2H6N, bonded to 3 H and N; the mean of 1 at 290.03 and 1 at 290.73 in r²SCAN; its sort is unchecked against measurements", "r²SCAN": 290.38, "HSE06": 290.4, "PBEsol": 290.36}], "agreement": {"margin": 0.1, "all methods": {"on_each_member's_sign": {"agree": 2, "disagree": 0}, "on_each_pair's_order": {"agree": 1, "disagree": 0}}, "HSE06 against r²SCAN": {"on_each_member's_sign": {"agree": 2, "disagree": 0}, "on_each_pair's_order": {"agree": 1, "disagree": 0}, "mean_difference": 0.035, "mean_absolute_difference_as_percent_of_the_mean_size": 0.0, "mean_absolute_difference_in_changes_between_members_as_percent_of_their_mean_size": 2.7}, "PBEsol against r²SCAN": {"on_each_member's_sign": {"agree": 2, "disagree": 0}, "on_each_pair's_order": {"agree": 1, "disagree": 0}, "mean_difference": -0.05, "mean_absolute_difference_as_percent_of_the_mean_size": 0.0, "mean_absolute_difference_in_changes_between_members_as_percent_of_their_mean_size": 5.3}}}, {"quantity": "shift from the substrate's own line, of a surface atom that the species has changed, in eV", "methods_and_checks": ["Plane-wave PAW DFT in VASP 6.6.1, as the difference of total energies with and without a core hole, corrected on a surface for the hole's periodic images. Each functional takes the same structure, which r²SCAN+rVV10 in our DFT code relaxed, mostly from a learned potential's proposal. Each element's binding energies are tied to one measured line, so the functionals' agreement on their size shows little, and it's their changes between members that test them. The runs have a frozen core, and on our test molecules r²SCAN's 2p shifts of Al, Si, P and S were on average 6 to 7% larger than all-electron PySCF's, by up to 0.6 eV, and some metals' were off by as large a share or more. A small shift whose initial- and final-state parts nearly cancel can be off by a larger one. A member with unlike atoms of an element gives the sort that its note names. Unless the quantity names an element, that atom can be of another element from one member to the next, as the one that binds comes first. Outside metals each face has its own zero, its vacuum level, so a change of binding energy between faces includes that of their potentials, and spectra wouldn't show it as it stands. Members can differ in their site and coverage, and their own records have the known errors."], "members": [{"member": "SiH(NMe₂)₃", "note": "4f7/2 of surface Hf bonded to 6 O, and to N of the species; the mean of 1 at -0.23 and 2 at 0.22 in r²SCAN; its sort is unchecked against measurements", "r²SCAN": 0.07, "HSE06": 0.1, "PBEsol": 0.06}, {"member": "SiMe₃(NMe₂)", "note": "4f7/2 of surface Hf bonded to 6 O, and to N of the species; its sort is unchecked against measurements", "r²SCAN": -0.09, "HSE06": -0.09, "PBEsol": -0.08}], "agreement": {"margin": 0.1, "all methods": {"on_each_member's_sign": {"agree": 0, "disagree": 0, "too_close_to_tell": 2}, "on_each_pair's_order": {"agree": 1, "disagree": 0}}, "HSE06 against r²SCAN": {"on_each_member's_sign": {"agree": 0, "disagree": 0, "too_close_to_tell": 2}, "on_each_pair's_order": {"agree": 1, "disagree": 0}, "mean_difference": 0.015, "mean_absolute_difference_as_percent_of_the_mean_size": null, "mean_absolute_difference_in_changes_between_members_as_percent_of_their_mean_size": 18.8}, "PBEsol against r²SCAN": {"on_each_member's_sign": {"agree": 0, "disagree": 0, "too_close_to_tell": 2}, "on_each_pair's_order": {"agree": 1, "disagree": 0}, "mean_difference": 0.0, "mean_absolute_difference_as_percent_of_the_mean_size": null, "mean_absolute_difference_in_changes_between_members_as_percent_of_their_mean_size": 12.5}}}]}